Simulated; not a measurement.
{"material": "amorphous SiO₂/largely crystalline HfO₂ with an oxide layer of 50% Ce and 50% Li", "family": "dipole layers between amorphous silica and largely crystalline hafnia", "design": {"dopant": "Li", "codopant": "Ce", "share": 50}, "added_cations_1e14_per_cm2": {"Ce": 3.63, "Li": 3.63}, "method": "Learned potentials made this structure. NEP89 quenched the two films, and PET-MAD relaxed them, and then, with every mass set to 25 u, melted the middle of the stack at 5000 K, held it at 3200 K for 4.5 ps, cooled it to 1400 K in 9 ps and then to 100 K, and relaxed it. r²SCAN at 500 eV (PAW, Γ point, dipole correction) then relaxed it for up to 12 steps, towards 0.12 eV/Å. Atoms tagged 0 stayed where the potentials put them, and those tagged 2 moved as one body. The undoped stacks' and crystalline oxides' values were calculated beforehand in the DFT code, with the same PAW files. A threshold shift is the vacuum step of a blank, which is the same stack with a layer of HfO₂, less this stack's.", "check_against_measurements": "This method missed its check: for six elements, differences between mean shifts were 0.32 V off, where 0.25 was allowed and predicting no change gives 0.44. That supports a large change's direction, and not its size. The other quantities are unchecked. No measured shift was compared for Ce. No measured shift was compared for Li.", "limits": "There is no silicon channel, gate metal or fixed charge, and the layer was put at the interface by hand. The potentials have no explicit long-range electrostatics. PET-MAD's energies favour large dipoles more than r²SCAN's do, so it probably exaggerates differences between layers. The slab's free faces can set its gap. The melt's height is fixed by an assumed volume for each oxide, which the added thickness mostly repeats.", "note": "This is one small glass. Its step scatters from glass to glass by 0.6 to 1.2 V, depending on the layer, so only the mean of many is a prediction. A state's shares are as the DFT code divides it among the atoms, and another division would give other shares.", "zero_of_the_shifts": "The blank only adds HfO₂ to HfO₂, which should shift nothing, yet its vacuum step lies 0.26 ± 0.05 V from that of the stack with no layer, for an unknown cause. So the zero of these shifts is unsure by about that much, and those from the blank were mostly more negative than the measured ones.", "threshold_shift_of_all_cells_V": {"mean": -0.729, "standard_error": 0.064, "cells": 121, "mean_from_the_stack_with_no_layer": -0.467}, "r2SCAN": {"vacuum_step_hafnia_less_silica_eV": 1.038, "slab_gap_eV": 0.969, "highest_filled_state_shares": {"Si": 0.0, "O": 0.95, "Hf": 0.05, "Ce": 0.0, "Li": 0.0}, "lowest_empty_state_shares": {"Si": 0.0, "O": 0.04, "Hf": 0.0, "Ce": 0.96, "Li": 0.0}, "threshold_shift_V": -1.434, "largest_force_left_eV_per_angstrom": 0.056, "dopants": {"Ce": {"effective_coordination_number": 4.89, "oxygen_bond_angstrom": 2.223, "share_of_its_oxygens_on_Si": 0.18, "share_of_its_oxygens_on_Hf": 0.76}, "Li": {"effective_coordination_number": 3.57, "oxygen_bond_angstrom": 2.03, "share_of_its_oxygens_on_Si": 0.56, "share_of_its_oxygens_on_Hf": 0.62}}, "Si_O_Si_bridges": 44, "oxygens_on_one_Si": 9, "O_O_bonds": 0}, "structure_from_the_learned_potentials": {"cell_angstrom": [10.5, 10.5, 29.0], "elements": "Si O O Si Si Si Si O O Si Si O Si O O O O O O Si O O Si O O O O Si O Si O Si O O O O O O Si O O O Si O Si O Si Si O Si O Si Si O O Si O O O O O O O Si O Si O O O O O O O O O O Hf O O O O O O Hf Hf O Hf Hf Hf Hf O Hf O O Hf Hf Hf O O O O O O Hf Hf O O O O O O O Hf O O Hf O O O O O Hf O Hf O O O O O O O Hf O Hf O Hf Hf O O O Hf O Hf Hf Ce O O O O O Ce O Ce Li Li Ce Li O O O Li O", "tags": "111001111100101010001101100110101000101010111000011100101001101101110101111211211211111112111211211121221121112122111221211122121221121121112211111111111111111111", "positions_angstrom": [[10.182, 1.523, 12.471], [4.421, 4.595, 10.463], [2.306, 6.05, 9.851], [3.596, 3.694, 6.404], [5.059, 10.08, 8.223], [7.23, 5.788, 13.224], [1.477, 4.958, 12.822], [8.888, 8.439, 10.499], [6.67, 1.48, 19.171], [0.754, 8.17, 13.314], [6.963, 6.134, 7.991], [6.933, 4.547, 8.281], [9.967, 9.556, 10.899], [4.485, 0.013, 5.013], [4.213, 8.986, 12.374], [4.47, 0.942, 7.527], [0.741, 1.906, 11.302], [0.477, 1.61, 7.67], [4.698, 9.013, 7.076], [1.615, 8.083, 6.862], [3.011, 5.78, 12.411], [9.345, 0.178, 11.945], [4.222, 6.594, 6.356], [7.957, 3.531, 10.49], [6.886, 4.253, 12.706], [10.227, 4.294, 7.013], [6.672, 10.283, 8.39], [4.817, 8.734, 10.942], [2.506, 3.346, 12.603], [5.058, 1.201, 6.01], [6.56, 1.715, 12.061], [3.952, 9.093, 5.612], [10.225, 10.394, 9.546], [4.401, 7.62, 5.076], [2.312, 8.982, 5.653], [0.42, 6.954, 6.79], [0.678, 4.816, 11.383], [8.428, 6.353, 7.288], [4.277, 3.298, 9.474], [5.656, 6.439, 7.099], [0.872, 6.514, 13.468], [4.059, 3.789, 7.951], [2.359, 2.095, 11.529], [3.16, 2.348, 10.138], [7.15, 3.222, 9.14], [4.502, 2.638, 5.559], [7.608, 0.792, 7.491], [0.862, 3.185, 7.488], [8.03, 2.126, 8.362], [7.494, 7.689, 10.698], [8.065, 0.97, 14.793], [1.001, 5.086, 9.832], [9.959, 5.845, 7.529], [2.048, 3.235, 6.387], [0.602, 8.764, 11.777], [10.395, 0.1, 7.924], [6.978, 7.005, 9.346], [1.39, 3.783, 8.914], [3.802, 5.15, 5.755], [4.43, 9.657, 9.654], [2.031, 8.856, 14.024], [8.996, 0.065, 7.062], [6.267, 3.966, 19.608], [3.562, 5.912, 10.85], [0.916, 9.347, 7.663], [7.526, 2.937, 11.937], [5.714, 2.565, 9.478], [4.52, 7.172, 10.625], [6.688, 1.162, 6.175], [10.265, 5.854, 9.127], [2.917, 7.122, 7.271], [7.593, 6.669, 11.924], [3.744, 7.64, 20.58], [1.413, 3.735, 19.416], [6.684, 6.426, 18.086], [6.803, 0.309, 23.987], [3.204, 5.274, 16.836], [1.163, 5.476, 16.6], [8.733, 6.085, 22.347], [8.007, 7.356, 16.064], [0.452, 1.284, 13.869], [9.997, 4.045, 21.606], [5.872, 6.196, 14.001], [5.752, 3.083, 18.009], [9.925, 6.51, 15.356], [10.332, 2.788, 16.091], [2.876, 1.309, 18.244], [5.204, 6.782, 19.508], [0.263, 2.4, 20.63], [5.331, 5.885, 22.856], [9.068, 7.483, 20.078], [5.728, 2.417, 20.969], [3.946, 6.834, 15.932], [3.644, 9.477, 22.815], [5.802, 10.06, 19.181], [10.376, 5.963, 21.026], [7.67, 7.663, 21.641], [3.902, 10.498, 19.835], [0.572, 4.161, 13.958], [9.102, 5.073, 16.723], [6.715, 4.887, 23.83], [3.398, 1.59, 14.685], [0.435, 7.586, 22.111], [5.563, 9.928, 22.796], [0.413, 9.395, 17.876], [6.518, 8.458, 20.104], [7.477, 2.752, 21.897], [6.27, 6.162, 21.105], [4.911, 4.2, 16.529], [1.076, 8.53, 19.529], [2.055, 2.548, 21.732], [9.433, 10.098, 19.256], [2.807, 0.62, 21.559], [6.129, 7.956, 22.967], [6.25, 2.779, 14.729], [8.677, 6.646, 18.113], [3.72, 5.415, 18.855], [6.449, 0.341, 21.179], [4.689, 4.172, 21.833], [4.055, 2.646, 19.533], [3.577, 6.617, 23.359], [2.983, 4.168, 20.655], [4.767, 1.257, 17.377], [8.537, 0.989, 18.086], [8.612, 9.343, 22.258], [9.956, 0.877, 21.702], [7.457, 2.477, 16.958], [8.968, 2.472, 23.936], [6.97, 10.038, 17.401], [1.904, 5.711, 21.324], [4.524, 1.363, 22.383], [0.239, 4.01, 17.746], [2.893, 4.392, 14.916], [8.245, 1.001, 22.817], [9.78, 0.186, 16.788], [10.293, 9.313, 21.004], [8.37, 4.128, 23.032], [9.673, 2.492, 18.858], [1.526, 0.976, 19.756], [4.855, 8.392, 18.154], [2.527, 7.744, 22.114], [1.522, 9.675, 21.863], [3.403, 10.23, 13.757], [1.627, 2.697, 14.984], [5.936, 7.693, 16.277], [2.14, 2.864, 17.045], [2.172, 10.174, 17.359], [9.986, 8.367, 14.301], [9.001, 2.655, 12.666], [5.036, 9.525, 14.857], [6.161, 0.727, 15.623], [2.943, 0.75, 12.132], [4.701, 3.838, 14.062], [7.222, 0.072, 11.874], [3.989, 7.14, 13.814], [8.536, 3.172, 15.081], [9.597, 10.3, 14.961], [9.921, 5.378, 19.081], [10.207, 7.662, 17.109], [8.552, 5.562, 14.128], [3.006, 8.779, 19.155], [6.456, 8.89, 11.1]]}, "structure_after_r2SCAN": {"cell_angstrom": [10.5, 10.5, 29.0], "elements": "Si O O Si Si Si Si O O Si Si O Si O O O O O O Si O O Si O O O O Si O Si O Si O O O O O O Si O O O Si O Si O Si Si O Si O Si Si O O Si O O O O O O O Si O Si O O O O O O O O O O Hf O O O O O O Hf Hf O Hf Hf Hf Hf O Hf O O Hf Hf Hf O O O O O O Hf Hf O O O O O O O Hf O O Hf O O O O O Hf O Hf O O O O O O O Hf O Hf O Hf Hf O O O Hf O Hf Hf Ce O O O O O Ce O Ce Li Li Ce Li O O O Li O", "tags": "111001111100101010001101100110101000101010111000011100101001101101110101111211211211111112111211211121221121112122111221211122121221121121112211111111111111111111", "positions_angstrom": [[10.203, 1.565, 12.471], [4.471, 4.662, 10.437], [2.322, 6.059, 9.832], [3.596, 3.694, 6.404], [5.059, 10.08, 8.223], [7.272, 5.826, 13.186], [1.504, 5.003, 12.829], [8.912, 8.478, 10.481], [6.738, 1.623, 19.138], [0.798, 8.222, 13.294], [6.963, 6.134, 7.991], [6.933, 4.547, 8.281], [9.994, 9.587, 10.899], [4.485, 0.013, 5.013], [4.263, 9.071, 12.392], [4.47, 0.942, 7.527], [0.763, 1.945, 11.304], [0.477, 1.61, 7.67], [4.698, 9.013, 7.076], [1.615, 8.083, 6.862], [3.039, 5.818, 12.394], [9.379, 0.207, 11.954], [4.222, 6.594, 6.356], [7.991, 3.543, 10.468], [6.912, 4.31, 12.641], [10.227, 4.294, 7.013], [6.672, 10.283, 8.39], [4.835, 8.792, 10.952], [2.513, 3.395, 12.632], [5.058, 1.201, 6.01], [6.603, 1.738, 12.035], [3.952, 9.093, 5.612], [10.243, 10.423, 9.544], [4.401, 7.62, 5.076], [2.312, 8.982, 5.653], [0.42, 6.954, 6.79], [0.704, 4.846, 11.387], [8.428, 6.353, 7.288], [4.297, 3.342, 9.484], [5.656, 6.439, 7.099], [0.916, 6.569, 13.452], [4.059, 3.789, 7.951], [2.372, 2.149, 11.555], [3.175, 2.424, 10.171], [7.157, 3.225, 9.141], [4.502, 2.638, 5.559], [7.608, 0.792, 7.491], [0.862, 3.185, 7.488], [8.03, 2.126, 8.362], [7.511, 7.738, 10.67], [8.1, 1.079, 14.757], [1.014, 5.094, 9.831], [9.959, 5.845, 7.529], [2.048, 3.235, 6.387], [0.648, 8.8, 11.75], [10.395, 0.1, 7.924], [6.984, 7.033, 9.329], [1.39, 3.783, 8.914], [3.802, 5.15, 5.755], [4.42, 9.688, 9.653], [2.082, 8.9, 14.005], [8.996, 0.065, 7.062], [6.363, 4.124, 19.576], [3.578, 5.956, 10.838], [0.916, 9.347, 7.663], [7.554, 2.971, 11.921], [5.719, 2.581, 9.486], [4.514, 7.236, 10.638], [6.688, 1.162, 6.175], [10.276, 5.859, 9.122], [2.917, 7.122, 7.271], [7.615, 6.732, 11.904], [3.81, 7.775, 20.539], [1.474, 3.874, 19.385], [6.715, 6.559, 18.033], [6.864, 0.442, 23.953], [3.226, 5.364, 16.835], [1.205, 5.597, 16.583], [8.794, 6.219, 22.312], [8.054, 7.443, 16.026], [0.464, 1.356, 13.878], [10.058, 4.178, 21.571], [5.901, 6.224, 13.958], [5.811, 3.22, 18.019], [9.957, 6.598, 15.348], [10.394, 2.864, 16.1], [2.932, 1.437, 18.233], [5.267, 6.909, 19.489], [0.313, 2.538, 20.616], [5.392, 6.019, 22.822], [9.123, 7.615, 20.029], [5.787, 2.563, 20.964], [4.004, 6.885, 15.892], [3.705, 9.61, 22.78], [5.852, 10.201, 19.158], [10.433, 6.097, 21.002], [7.731, 7.797, 21.606], [3.951, 10.632, 19.792], [0.583, 4.222, 13.968], [9.146, 5.164, 16.694], [6.777, 5.02, 23.796], [3.452, 1.669, 14.696], [0.497, 7.72, 22.076], [5.624, 10.061, 22.762], [0.473, 9.504, 17.845], [6.578, 8.593, 20.053], [7.538, 2.885, 21.863], [6.328, 6.302, 21.069], [4.938, 4.27, 16.472], [1.146, 8.651, 19.488], [2.116, 2.682, 21.697], [9.513, 10.235, 19.226], [2.869, 0.754, 21.525], [6.19, 8.089, 22.932], [6.318, 2.916, 14.684], [8.724, 6.757, 18.102], [3.797, 5.537, 18.811], [6.51, 0.474, 21.145], [4.75, 4.306, 21.799], [4.138, 2.79, 19.497], [3.638, 6.75, 23.324], [3.03, 4.295, 20.648], [4.826, 1.361, 17.379], [8.609, 1.097, 18.061], [8.673, 9.476, 22.224], [10.017, 1.01, 21.668], [7.502, 2.594, 16.907], [9.029, 2.606, 23.902], [7.028, 10.169, 17.368], [1.965, 5.845, 21.29], [4.585, 1.496, 22.349], [0.276, 4.123, 17.744], [2.905, 4.494, 14.879], [8.307, 1.135, 22.783], [9.821, 0.281, 16.749], [10.356, 9.454, 20.986], [8.431, 4.262, 22.997], [9.728, 2.609, 18.835], [1.587, 1.121, 19.729], [4.904, 8.532, 18.106], [2.588, 7.878, 22.08], [1.583, 9.809, 21.828], [3.44, 10.303, 13.782], [1.677, 2.772, 14.98], [5.973, 7.821, 16.271], [2.221, 3.019, 17.022], [2.209, 10.333, 17.306], [10.02, 8.439, 14.26], [9.031, 2.706, 12.646], [5.088, 9.65, 14.863], [6.179, 0.878, 15.643], [2.964, 0.808, 12.157], [4.755, 4.015, 14.108], [7.279, 0.089, 11.958], [3.987, 7.234, 13.818], [8.621, 3.241, 15.057], [9.622, 10.364, 14.943], [9.947, 5.483, 19.06], [10.242, 7.768, 17.092], [8.582, 5.612, 14.102], [3.073, 8.905, 19.122], [6.476, 8.939, 11.072]]}, "run_times": ["melt and quench of 2 cells with the learned potential PET-MAD, 64 runs (162 atoms): 2,129 to 5,358 s each on 4 vCPUs (AMD EPYC, Intel Xeon).", "r²SCAN relaxation, 128 runs (162 atoms): 332 to 5,263 s each on 16 vCPUs (AMD EPYC, Intel Xeon).", "HSE06 single point, 4 runs (162 atoms): 456 to 1,578 s each on 16 vCPUs (AMD EPYC, Intel Xeon)."]}